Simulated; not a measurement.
{"formula": "Ba2MgBi2", "space_group": "Cmc2_1", "property": "point defect", "of": {"defect": "Ba vacancy", "site": ["Ba", "4a", 0, 0.0325, 0]}, "method": {"name": "r²SCAN+rVV10 supercell at one k-point, searched from several starting structures in PBEsol, corrected for its size, and set against HSE06's band edges", "program": "VASP 6.6.1, with our DFT code for the band edges and the permittivity, and pydefect 0.10.1 for the correction"}, "notes": ["Charges from +4 to −2 were calculated, in a supercell of 50 atoms whose images lie 12.9 Å apart. There, at one mean-value k-point, away from Γ, VASP relaxed 30 defect structures with PBEsol, and then, with r²SCAN+rVV10, the best at each charge that the defect held. A relaxation stops, often at its first step in the second functional, once it is predicted to gain under 4 meV more in the first or 8 meV in the second, and that gain is counted. One that runs out of steps may have up to 50 meV left. The size correction (after Kumagai and Oba) uses a static permittivity of 16.1 to 16.4 by axis. Of two sites it is on the one that is lowest at a charge of −2, by 0.16 eV in PBEsol. Its other charges were started only there, and on another site its levels may differ.", "The remaining notes are on the crystal's structure and ground state.", "The ground state's two gaps alone don't show whether spin–orbit coupling has inverted the bands.", "Without spin–orbit coupling, the gap in r²SCAN+rVV10 of a compound of Pb, Bi or Po can be far wider than the real one, as it is in PbTe and Bi₂Te₃.", "With spin–orbit coupling a gap in r²SCAN+rVV10 is usually too narrow, unless the bands are inverted, so it needn't be nearer the real one than the gap without."], "caution": "Some of these results are doubtful; see the notes after them.", "structure": {"cell": {"a": 4.996, "b": 18.659, "c": 8.538}, "sites": [["Ba", "4a", 0, 0.0325, 0], ["Ba", "4a", 0, 0.205, 0.3254], ["Mg", "4a", 0, 0.4076, 0.148], ["Bi", "4a", 0, 0.1686, 0.7278], ["Bi", "4a", 0, 0.4372, 0.7929]], "relaxed_in": "r²SCAN+rVV10", "starting_structure": "a calculated one from the Open Quantum Materials Database"}, "values": {"host_band_gap_eV": 0.95, "stable_charges": [2, -1, -2], "further_charges_may_be_stable": true, "transition_levels": [{"charges": "+2/-1", "above_valence_band_eV": 0.08, "below_conduction_band_eV": 0.88}, {"charges": "-1/-2", "above_valence_band_eV": 0.08, "below_conduction_band_eV": 0.87, "kind": "shallow acceptor"}], "formation_energy_with_fermi_level_at_valence_band_top_eV": {"+4": 3.2, "+3": 2.58, "+2": 2.32, "+1": 2.74, "0": 2.48, "-1": 2.55, "-2": 2.63}, "formation_energy_with_fermi_level_in_mid_gap_eV": 1.68, "growth_for_these_energies": {"favours_the_defect": "most", "chemical_potentials_from_elements_at_0_K_eV": {"Ba": -1.83}, "in_equilibrium_with": ["solid BaMg₂Bi₂ from the Materials Project", "solid Ba₁₁Bi₁₀ (structure by analogy)"]}, "opposite_growth": {"chemical_potentials_from_elements_at_0_K_eV": {"Ba": -0.79}, "in_equilibrium_with": ["elemental Mg", "solid Ba₅Bi₃ from the Materials Project"], "adds_to_formation_energy_eV": 1.05}, "capture_of_a_carrier": {"charge_before": 2, "captures": "electron", "zero_phonon_line_eV": 0.54, "relaxation_energy_eV": 0.34, "mean_phonon_energy_meV": 8, "huang_rhys_factor": 43.8, "classical_barrier_to_nonradiative_capture_eV": 0.03, "emission_peak_if_radiative_eV": null, "emission_width_at_300_K_eV": null}}, "ground_state": {"method": "r²SCAN+rVV10", "program": "our DFT code", "energy_above_hull_meV_per_atom": 0, "magnetic_order": "none"}, "notes_on_the_results": {"notes": ["Aligned by the mean electrostatic potential, HSE06's valence-band top lies 0.16 eV below r²SCAN+rVV10's, and its conduction-band bottom level with r²SCAN+rVV10's, whose gap is 0.79 eV with the supercell's settings. These values leave out spin–orbit coupling, which narrows the ground state's gap by 0.42 eV. Unless it is said below, a deep level stays put while those edges move, so its depth changes by that edge's shift.", "The level (+2/−1) takes more than one electron at once (negative U), and there the charge +1 lies 0.34 eV higher and 0 lies 0.00 eV higher. The level (−1/−2) is shallow: no deeper state of its hole was found by a search that began in PBEsol, and a hydrogen-like model with a calculated band mass of 0.38 free-electron masses binds it by roughly 0.08 eV.", "At a charge of −2, its 5 nearest Bi (at first 3.44 to 3.58 Å away) move by up to 0.2 Å inwards, and its 4 nearest Mg (at first 3.64 to 4.06 Å away) move about 0.2 Å inwards. At a charge of +2, one Bi atom nearby moves 2.9 Å, into the empty site, and then has 3 Bi at 3.14 to 3.64 Å and 2 Mg at 3.38 to 3.73 Å.", "At a charge of 0 it or the atoms near it can rearrange, but the best such structure that was found misses being stable by 0.00 eV where it comes nearest: one Bi atom nearby moves 1.0 Å towards the site, and then has 2 Mg at 2.89 to 3.03 Å, 1 Bi at 3.38 Å and 1 Ba at 3.88 Å, while one other Bi atom moves 0.9 Å towards the site.", "At a charge of +2 the defect can capture an electron from the conduction-band bottom, which frees 0.54 eV. The atoms then move, by 9.3 amu^½ Å in mass-weighted distance, and give 0.34 eV to phonons, so the emission peaks at 0.20 eV. Of that relaxation, 0.06 eV is the correction for the cell's size, mostly for the ions' polarisation beyond it. The motion and its forces are only those within the cell. By the forces that set off that motion, the phonons' mean energy is 8 meV, and so the Huang–Rhys factor is 44. That makes the band 0.12 eV wide at half its height in the cold, and 0.31 eV at 300 K. The two states' parabolas cross 0.03 eV up, which is the classical barrier to capture without light. Any error in HSE06's gap passes into these energies. This capture is at the level (+2/+1), 0.41 eV above the valence-band top and 0.54 eV below the conduction-band bottom. That isn't among the levels above, since the state at a charge of +1 misses being stable by 0.34 eV where it comes nearest. In that state, with one unpaired electron and 60% of the atoms' spin on two Bi, one Bi atom nearby moves 2.5 Å towards the site, and then has 4 Mg at 3.23 to 4.15 Å, 3 Bi at 3.27 to 3.89 Å and 3 Ba at 3.76 to 4.36 Å. Stiff modes rule the phonons' mean energy, so the Huang–Rhys factor is a lower bound. By these energies so much of what the capture frees goes to phonons that it would hardly give light, so its peak and width are only for information. In our tests in GaN, this method's emission peaks were 0.15 to 0.9 eV too low.", "At a charge of 0 or above, the vacancy's holes can bond the anions around it in many ways. So further starting structures brought those anions together, or moved one towards the empty site. The most promising new structures, if any, were also relaxed in r²SCAN+rVV10, and count where it finds them clearly lower. A still lower one isn't ruled out. That near the valence-band top, and at so high a charge, (+2/−1) may not lie in the gap at all, given the error of the correction for the cell's size.", "At a charge of +4, where it isn't stable, the last carriers may be the band's own, which only so small a cell holds near the defect. At a charge of +2 it has in effect become Bi on Ba's site beside a vacancy of Bi. No barrier to that change was calculated, so a plain vacancy may persist, with other levels. Only the nearest neighbours are listed, so longer bonds may be left out.", "Another form of this crystal is 3 meV per atom lower, so this one may be unstable to a distortion that this supercell can't hold."], "on_the_method": {"known_error": "This sort of defect wasn't checked systematically, but donors' levels deeper than 0.1 eV were 0.4 eV from measured ones on average, and anion vacancies' 0.6 eV; formation energies were 0.5 eV off for Schottky and Frenkel pairs, nearly all in halides, and a like calculation of neutral oxygen vacancies was 0.8 eV off."}}, "run_times": {"this_property": ["Our DFT code, r²SCAN single point, 2 runs (10 atoms): 17 s (24 k-points) and 34 s (144 k-points) on 4 vCPUs (AMD EPYC).", "Our DFT code, r²SCAN single point with band energies (10 atoms, 60 k-points, bands at 102 k-points): 25 s on 16 vCPUs (AMD EPYC).", "Our DFT code, r²SCAN single point with band energies (10 atoms, 60 k-points, bands at 11 k-points): 23 s on 4 vCPUs (AMD EPYC).", "Our DFT code, HSE06 single point with band energies (10 atoms, 48 k-points, bands at 2 k-points): 2.0 min on 32 vCPUs (AMD EPYC).", "Our DFT code, r²SCAN single point with band energies (10 atoms, 48 k-points, bands at 4 k-points): 14 s on 4 vCPUs (Intel Xeon).", "Our DFT code, r²SCAN DFPT Γ-point phonons, permittivity and Born charges with their ground state (10 atoms, 60 k-points, 540-point k-mesh for the density and further k-points of its own for the field's response): 3.2 min on 16 vCPUs (AMD EPYC).", "pydefect, finite-size charge corrections, 29 runs: 2 to 3 s each on 4 vCPUs (AMD EPYC), summing to 74 s.", "Its runs, timed or not, include those on the perfect crystal, and any on an element, but not those behind its hull of competing phases."]}}